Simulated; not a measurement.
{"formula": "Sr3Pd8Bi", "space_group": "R3m", "property": "Bader charges", "method": {"name": "r²SCAN, with Bader's analysis of the density", "program": "our DFT code", "known_error": "In our tests on over 100 crystals, our DFT code's and VASP's mean charges of an element differed by 0.01 e in the median, and by about 0.3 e at most, in perchlorates, where our DFT code's match a calculation with all the electrons."}, "notes": ["Sites are numbered by element in the order of the structure's list, and are given only where an element's atoms differ by 0.05 e or more.", "A Bader charge is not an oxidation state: in a salt it's usually smaller, and in an alloy it also counts how the atoms share the space.", "Our own script averages the atoms' charges, and gives any maximum of the density on a bond between two like atoms of a non-metal or metalloid to those atoms.", "Electrons between the atoms, as in an electride, count as an atom's unless the density has a maximum there.", "The values leave out spin–orbit coupling."], "structure": {"cell": {"a": 5.565, "c": 26.872}, "sites": [["Sr", "3a", 0, 0, 0], ["Sr", "3a", 0, 0, 0.1288], ["Sr", "3a", 0, 0, 0.5126], ["Pd", "3a", 0, 0, 0.3145], ["Pd", "3a", 0, 0, 0.8154], ["Pd", "9b", 0.1655, 0.8345, 0.3992], ["Pd", "9b", 0.166, 0.834, 0.8991], ["Bi", "3a", 0, 0, 0.6421]], "relaxed_in": "r²SCAN", "starting_structure": "a calculated one from the Alexandria database"}, "values": {"mean_charges_e": {"Sr": 1.34, "Pd": -0.52, "Bi": 0.16}, "charges_of_unlike_sites_e": {"Pd1": -0.38, "Pd2": -0.6, "Pd3": -0.56, "Pd4": -0.51}, "mean_basin_volumes_Å3": {"Sr": 17.4, "Pd": 20.3, "Bi": 25.6}}, "ground_state": {"method": "r²SCAN", "program": "our DFT code", "energy_above_hull_meV_per_atom": 55, "magnetic_order": "none"}, "run_times": {"this_property": ["Our DFT code, r²SCAN single point with Bader charges (12 atoms, 392 k-points): 85 s on 4 vCPUs (Intel Xeon)."]}}